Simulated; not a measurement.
{"material": "amorphous In₅₆Zn₂₀Mg₁₉Ga₅ oxide", "nominal_atomic_percent": {"Ga": 2.17, "In": 24.3, "Mg": 8.24, "O": 56.62, "Zn": 8.68}, "how_its_cells_were_made": "The learned potential PET-MAD-S 1.6 cooled 6 melts of about 100 atoms (starting temperature 3100 to 3400 K) at 69 to 220 K/ps, with its pressure corrected to DFT's, to 45% of their starting temperature, and then to 300 K in a few ps. VASP, in r²SCAN+rVV10 without spin, then relaxed each glass's atoms and volume at 0 K. Springs kept the hot anions from pairing. So fast a quench leaves more disorder than a real glass has, and the composition may really crystallise or unmix.", "cells": 6, "density": {"method": "The volume that VASP's r²SCAN+rVV10 gave after the learned potential's quench.", "known_error": "It was 4% from the measured density (root mean square) in 45 oxide glasses and dense films.", "g_per_cm3": 6.05}, "thermal_conductivity": {"method": "Calculated by the harmonic theory of Allen and Feldman, in r²SCAN+rVV10 without spin, by our plane-wave PAW DFT code. That relaxed each cell's atoms again at its volume, to 0.003 eV/Å, and found its force constants by perturbation theory, at 500 eV and Γ. They were interpolated to 4×4×4 wavevectors, with the long-ranged forces of the Born charges. A mode's diffusivity sums its couplings to the others by the heat flux, and we gave that sum's delta function a Gaussian's standard deviation of 1 to 1.1 meV, which is four spacings of the lower half of the modes. The modes have Bose–Einstein statistics, and the structure is frozen at every temperature. Anharmonicity, the long free paths of sound waves, any electrons' heat and a film's interfaces are left out.", "known_error": "It usually reads low, and it failed its check on films. For about 55 bulk oxide glasses at room temperature, it gave a median 0.8 of the measured value, and 0.65 to 1.1 for eight in ten. About a quarter of those were measured as diffusivities, which we multiplied by our own heat capacities. For 19 oxide and nitride films the median was 0.8 too, but that range was 0.5 to 1.6, and it predicted the changes between one laboratory's films no better than assuming none. In–Zn and In–Ga–Zn oxides read 0.45 to 0.75, and no oxide of Hf or Zr could be checked. Other temperatures are nearly unchecked, and the cold values can be much lower still, as Si₃N₄'s was at 100 K.", "numerical_tests": "In tests on three to fourteen oxide cells each, other k-points, a higher cutoff or HSE06 moved the value at 300 K by under 2%. Twice the atoms moved Al₂O₃'s by 2%, and SiO₂'s by −1 ± 8%. VASP's force constants, with our own sum, agreed within 3% in two cells.", "cautions": ["Some of these results are doubtful; see the notes after them."], "at_300_k_w_per_m_k": 0.787, "its_standard_error_over_the_cells": 0.01, "by_cell_at_300_k_w_per_m_k": {"1": 0.805, "2": 0.77, "3": 0.769, "4": 0.753, "5": 0.798, "6": 0.831}, "thermal_diffusivity_at_300_k_mm2_per_s": 0.305, "by_temperature_w_per_m_k": {"100 K": 0.43, "150 K": 0.573, "200 K": 0.672, "250 K": 0.741, "300 K": 0.787, "400 K": 0.843, "500 K": 0.873, "600 K": 0.891}, "notes_on_the_results": {"cautions": ["In cells 5 and 6, the Bragg reflections are near or over our limit for a glass, so there may be some crystalline order."]}}, "minimum_thermal_conductivity": {"method": "Cahill and Pohl's formula, for comparison, with the speeds of sound from Voigt's averages of VASP's r²SCAN+rVV10 elastic constants. For those a learned potential proposed how the ions follow a strain.", "known_error": "For about 75 oxides and nitrides, the value at 300 K was a median 1.0 times the measured one, and 0.7 to 1.6 for eight in ten. Such cells' Young's moduli average about a fifth under the measured ones, so the speeds are probably a tenth low.", "longitudinal_and_transverse_speeds_km_per_s": [5.29, 2.67], "at_300_k_w_per_m_k": 0.96, "at_high_temperature_w_per_m_k": 1.1}, "thermodynamics": {"method": "Our harmonic sums over the same r²SCAN+rVV10 modes of our DFT code, at constant volume.", "known_error": "They weren't checked against measurements. They leave out anharmonicity, expansion, the glass transition and the configurational entropy.", "heat_capacity_j_per_g_k": {"100 K": 0.184, "150 K": 0.274, "200 K": 0.343, "250 K": 0.392, "300 K": 0.427, "400 K": 0.469, "500 K": 0.492, "600 K": 0.506}, "vibrational_entropy_at_300_k_j_per_k_and_mole_of_atoms": 21.4, "zero_point_energy_mev_per_atom": 61.7}, "vibrations": {"method": "Our sums over the same harmonic r²SCAN+rVV10 modes and Allen–Feldman diffusivities of our DFT code, with the cells pooled. A participation ratio is 1 where all atoms share a mode's energy equally.", "known_error": "They weren't checked against measurements. In four cells of various glasses, VASP's wavenumbers agreed within about 5 cm⁻¹ (root mean square). So small a cell describes the lowest band poorly, and overstates a localised mode's participation ratio.", "columns": ["per cent of the modes", "their mean diffusivity in mm²/s", "per cent of the conductivity at 300 K", "their mean participation ratio at Γ", "per cent of the infrared intensity at Γ, by the Born charges of every cell"], "by_wavenumber_per_cm": {"0 to 50": [1.5, 0.948, 6.0, 0.16, 0.2], "50 to 100": [8.8, 0.478, 17.3, 0.26, 1.0], "100 to 150": [11.8, 0.396, 18.9, 0.29, 2.0], "150 to 200": [9.4, 0.351, 12.9, 0.33, 3.1], "200 to 250": [7.7, 0.251, 7.3, 0.36, 4.9], "250 to 300": [7.3, 0.208, 5.5, 0.32, 8.4], "300 to 350": [8.1, 0.218, 6.0, 0.31, 13.5], "350 to 400": [7.8, 0.244, 6.1, 0.31, 17.1], "400 to 450": [7.6, 0.255, 5.8, 0.31, 18.0], "450 to 500": [7.5, 0.252, 5.2, 0.3, 12.6], "500 to 550": [7.0, 0.222, 3.9, 0.27, 7.7], "550 to 600": [6.4, 0.198, 2.9, 0.23, 5.4], "600 to 650": [5.0, 0.163, 1.7, 0.17, 3.3], "650 to 700": [2.9, 0.106, 0.6, 0.09, 2.1], "700 to 750": [1.0, 0.035, 0.1, 0.04, 0.7], "750 to 800": [0.1, 0.008, 0.0, 0.02, 0.1]}}, "dielectric_response": {"method": "Perturbation theory in r²SCAN+rVV10 by our DFT code, on a shifted 2×2×2 mesh, with the ions' part from the harmonic modes at Γ. One soft mode can dominate that part in a cell, so these are medians over every cell.", "known_error": "These weren't themselves checked against measurements. In 356 oxide cells both constants were a median 2% above those of a method in VASP, whose static constant erred by about 25% against measured oxides. That one was 1.6 to 1.8 times too high for five of nine films with much La or Zr, and only 0.4 to 0.6 of the four highest measured constants, those of Nb₂O₅, SrTa₂O₆, LaLuO₃ and a bismuth borate.", "electronic_dielectric_constant": 4.19, "static_dielectric_constant": 14.3, "mean_born_charges_e": {"Ga": 2.82, "In": 3.18, "Mg": 2.05, "O": -2.1, "Zn": 2.08}}, "notes_on_the_results": {"remarks": ["1 of the 6 melts showed Bragg peaks at first, and ended amorphous only when cooled again, faster."]}, "run_times": ["r²SCAN+rVV10 relaxation, perturbation theory with a field and Allen–Feldman sums in our DFT code, 6 runs (97 to 104 atoms): 519 to 670 s each on 16 vCPUs (AMD EPYC)."]}